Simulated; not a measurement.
{"film": "amorphous InGaZnO₄ (cooled at 3 K/ps)", "defect": "an oxygen vacancy", "method": "Plane-wave PAW DFT in VASP 6.6.1, with the potentials In_d, Ga_d_GW, Zn, O and H, at 450 eV, in a periodic amorphous cell of about 72 metal atoms, made self-consistent at the one k-point (¼, ¼, ¼). Each run begins with a rough one in PBEsol, which in a charged cell gives a BRMIX warning, as it starts from neutral atoms. Every run is a single point at a structure that r²SCAN relaxed in our DFT code, in a cell that a learned potential had quenched. A defect's structure is a minimum from a search about one site. It needn't be the lowest there, nor its charge the stable one. The cell has one defect for about 100 O, and a uniform background cancels any charge. Its O are matched to the perfect film's by the least movement, which also names any vacant site, and a distance from the defect is from the nearest of that site and its H. r²SCAN and LAK are meta-GGAs, and HSE06 is a screened hybrid. A quadrupole coupling, as NMR sees it, is C_Q = eQV_zz/h, where V_zz is the largest principal value in size of the electric field gradient at the nucleus, with the atoms at rest and no spin. η is that tensor's asymmetry, from 0 to 1, and near 1 the sign of C_Q means little. Q is 2.85783 for ²H, −25.58 for ¹⁷O, 772 for ¹¹⁵In, 107 for ⁷¹Ga and 122 for ⁶⁷Zn, in mb (Pyykkö, Mol. Phys. 116, 1328, 2018), the last good to 8%. The cores are frozen, so their polarisation is left out. The atoms described are any H, any hydroxyl's O, the nearest metal to any H on metal and, where electrons are trapped, the nearby metal or pair of metals whose spheres gain most s electrons in r²SCAN. Beside an H, those must also match the metals that hold the electrons in our DFT code. If that leaves no O or no metal, the most changed one is added, which is that within 4 Å whose 1s level the defect moves most, up or down. In, Ga and Zn count as bonded to O within 2.65, 2.35 and 2.5 Å, and to H within 2.45, 2.2 and 2.25, and H to O within 1.3.", "film's_making": "The film is modelled by 8 cubic, periodic and stoichiometric cells of 168 atoms, with no surface and no hydrogen of their own. A learned potential cooled each from a melt, at 3 K/ps from 1,900 to 700 K, at no pressure. r²SCAN relaxed the cells to zero pressure, though a cube keeps a shear stress of about 1 GPa, and aged them: it put a vacancy (neutral, and +2) or a proton at each O, or a hydride beside each metal atom, relaxed, undid that and relaxed again, and kept any form that was over 0.04 eV lower with no O–O or metal–metal bond. A wider search can still find lower ones. A sputtered or ALD film isn't made so, and its structure may differ.", "known_errors": "Against PySCF's r²SCAN with all electrons in 11 small molecules, the gradients at In, Ga and Zn were on average 10 to 12% too small with the usual potentials, and 2 to 4% with semicore ones, which free the next s and p shells. With either they were about 4% too small at O, and 3% too large at H. In four cells of amorphous InGaZnO₄, semicore potentials raised In's by 10%, Ga's by 9% and Zn's by 4%. No value here is corrected for that. In five defects' cells with the usual potentials, a cutoff of 600 eV or four k-points moved an element's in r²SCAN by under 1% on average. No larger cell was tried, and no second code has repeated a film.", "lab_check": "Against seven measured couplings of Zn, Ga and O in crystalline oxides and hydroxides, r²SCAN's median miss was 20%, which misses our bar of 15%, LAK's 20% and HSE06's 18%. r²SCAN's were 20 to 26% too small at three Ga, 43% at the one Zn, and up to 17% too large at three O. With semicore potentials, which we tried afterwards, its median miss was 18%. We found none at In or H, or in a film.", "series": "Quadrupole couplings: oxygen vacancies in amorphous InGaZnO₄ (cooled at 3 K/ps)", "cell": {"name": "cell 1, site 100", "atoms_with_no_defect": "In24 Ga24 Zn24 O96", "side_Å": 12.86, "film's_density_g/cm³": 5.88}, "charge": "+2", "metals_about_the_vacant_site_in_the_perfect_film": "Ga3", "atoms_within_4_Å_of_the_defect_or_described_below,_by_their_numbers_in_this_cell,_xyz_in_Å": "the vacant site: 0.00 0.00 0.00; O 129: 1.21 -0.21 0.80; Ga 45: 1.08 -0.36 -1.21; O 91: 0.01 1.26 -1.20; Ga 24: -1.23 1.73 0.28; Ga 46: 1.43 -2.04 1.05; Ga 47: 1.42 1.16 2.01; O 137: -0.14 -1.02 -2.54; O 131: -2.60 0.77 -0.88; O 120: 1.91 -2.07 -0.77; O 126: 0.24 2.50 1.54; O 81: -2.03 1.34 1.90; O 138: -0.12 -2.97 0.94; In 12: -1.55 0.67 -2.78; O 136: 2.45 0.46 -2.25; Zn 68: -1.79 -2.45 1.81; In 10: 1.51 2.47 -2.34; O 124: 0.64 0.60 3.64; O 115: -1.31 3.52 -0.44; Zn 56: -3.61 -0.91 -0.71; O 85: -3.35 -1.53 1.10; In 6: -0.99 -2.91 -2.43; O 114: 2.08 3.37 -0.57", "about_this_form": ["A wider search in r²SCAN has since found a lower form at this site and charge.", "The film doesn't go back once this defect is undone, so its changes include a lasting rearrangement."], "nuclei": [{"nucleus": "¹⁷O of atom 91", "is": "the most changed O within 4 Å", "neighbours_(and_how_many_O_each_metal_has)": "Ga at 1.94 Å (5 O), Ga at 1.99 Å (5 O), In at 2.24 Å (5 O), In at 2.30 Å (6 O)", "from_the_defect_Å": 1.74, "in_the_perfect_film": "Ga at 1.94 Å (5 O), In at 2.16 Å (5 O), In at 2.16 Å (6 O), Ga at 2.31 Å (5 O)", "moved_from_there_Å": 1.03, "in_the_perfect_film_in_r²SCAN": {"C_Q_MHz": 4.21, "η": 0.07}, "C_Q_MHz": {"r²SCAN": 3.14, "LAK": 3.06, "HSE06": 3.18}, "η": {"r²SCAN": 0.56, "LAK": 0.55, "HSE06": 0.58}}, {"nucleus": "¹¹⁵In of atom 6", "is": "the most changed metal within 4 Å", "neighbours": "O at 2.04, 2.07, 2.11 and 2.11 Å; nearest metal Zn at 3.16 Å", "from_the_defect_Å": 3.92, "in_the_perfect_film": "O at 2.06, 2.07, 2.11 and 2.13 Å; nearest metal Ga at 3.15 Å", "moved_from_there_Å": 0.23, "in_the_perfect_film_in_r²SCAN": {"C_Q_MHz": -191, "η": 0.97}, "C_Q_MHz": {"r²SCAN": -217, "LAK": -214, "HSE06": -231}, "η": {"r²SCAN": 0.24, "LAK": 0.24, "HSE06": 0.24}}], "other_atoms_within_4_Å": {"columns": "the atom (and its neighbours), its distance from the defect in Å, C_Q in MHz in the perfect film in r²SCAN, the same here in r²SCAN, LAK and HSE06, and η here in r²SCAN", "rows": ["O 129 (Ga3, was Ga2Zn) 1.46 4.75 5.29 4.89 5.51 0.41", "Ga 45 (5 O) 1.66 -11.3 -10.7 -10.8 -11.1 0.65", "Ga 24 (5 O) 2.14 -13.1 -22.5 -22.7 -23.4 0.71", "Ga 46 (4 O) 2.71 -26.0 20.0 20.2 20.8 0.68", "Ga 47 (4 O) 2.72 22.6 -11.0 -11.0 -11.4 0.89", "O 137 (In3Ga) 2.75 -3.01 2.91 2.76 3.00 0.36", "O 131 (InGaZn2) 2.85 -2.29 -2.62 -2.50 -2.65 0.48", "O 120 (Ga3) 2.92 4.79 5.07 4.76 5.25 0.81", "O 126 (InGa2Zn) 2.95 -2.69 -2.52 -2.38 -2.63 0.81", "O 81 (In2Ga) 3.08 -5.05 -5.44 -5.10 -5.69 0.54", "O 138 (InGaZn) 3.12 4.69 5.41 5.09 5.60 0.24", "In 12 (6 O) 3.25 -191 -138 -136 -145 0.45", "O 136 (InGa2, was In2Ga2) 3.35 3.48 3.45 3.18 3.67 0.25", "Zn 68 (4 O) 3.54 -14.1 -13.3 -13.4 -13.8 0.63", "In 10 (5 O) 3.73 -318 -214 -211 -226 0.21", "O 124 (InGaZn2) 3.75 -2.90 -3.28 -3.16 -3.35 0.86", "O 115 (InGa2Zn) 3.78 -2.88 -2.95 -2.90 -3.02 0.54", "Zn 56 (4 O) 3.79 13.5 14.1 14.4 14.4 0.58", "O 85 (InGaZn2, was GaZn2) 3.85 3.32 2.74 2.54 2.85 0.33", "O 114 (In2Zn) 4.00 6.14 6.15 5.73 6.40 0.32"]}, "run_times": ["r²SCAN ground state, with core levels and field gradients, in VASP, 2 runs (167 to 168 atoms): 471 to 709 s each on 16 vCPUs (AMD EPYC, Intel Xeon).", "LAK ground state, with core levels and field gradients, in VASP (167 atoms): 875 s on 16 vCPUs (Intel Xeon).", "HSE06 ground state, with core levels and field gradients, in VASP (167 atoms): 3,867 s on 16 vCPUs (AMD EPYC)."]}